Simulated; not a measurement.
{"formula": "Sr2YCr3O8", "space_group": "P4/mmm", "property": "magnetic ground state among collinear orders", "method": {"name": "r²SCAN+U (U = 1 eV on Cr)", "program": "dft", "known_error": "On oxides and halides with a U in our tests, it told rightly whether a magnet has a net moment or is an antiferromagnet in 158 of 184, missed measured ordered moments by 0.3 μB on average, and gave an order to 10 of 11 that really have none. Its competing phases and elements may have used one too. Put on one zero, their energies agreed within 0.13 meV per atom in nine of ten, but about one magnetic run in fifty ended in another state."}, "notes": ["The moments are spins alone, and a site's is that within a sphere whose radius is about 0.4 of its atom's shortest bond.", "A label such as Cr1 counts that element's sites, in the structure's order.", "Moments that are too large can reverse the polarisation's sign, as they do in iron."], "caution": "Some of these results are doubtful; see the notes after them.", "values": {"magnetic_order": "ferrimagnetic", "kind_of_order_is_decided_in_this_method": false, "net_moment_μB_per_formula_unit": 3.36, "magnetisation_T": 0.23, "site_moments_μB": {"Cr1": -2.21, "Cr2": 2.32, "O1": -0.03, "O2": 0.04}, "spin_polarisation_at_fermi_level_percent": -61, "list_of_orders": [{"order": "the ground state's order (spins opposed in none of the Cr2–Cr2 pairs at 3.66 Å, none of the Cr1–Cr1 pairs at 3.86 Å, none of the Cr2–Cr2 pairs at 3.86 Å and all of the Cr1–Cr2 pairs at 3.89 Å)", "energy_meV_per_magnetic_atom": -42}, {"order": "spins opposed in none of the Cr2–Cr2 pairs at 3.66 Å, half of the Cr1–Cr1 pairs at 3.86 Å, half of the Cr2–Cr2 pairs at 3.86 Å and all of the Cr1–Cr2 pairs at 3.89 Å", "energy_meV_per_magnetic_atom": -37}, {"order": "spins opposed in all of the Cr2–Cr2 pairs at 3.66 Å, half of the Cr1–Cr1 pairs at 3.86 Å, half of the Cr2–Cr2 pairs at 3.86 Å and all of the Cr1–Cr2 pairs at 3.89 Å", "energy_meV_per_magnetic_atom": -34}, {"order": "spins opposed in none of the Cr2–Cr2 pairs at 3.66 Å, all of the Cr1–Cr1 pairs at 3.86 Å, all of the Cr2–Cr2 pairs at 3.86 Å and all of the Cr1–Cr2 pairs at 3.89 Å", "energy_meV_per_magnetic_atom": -29}, {"order": "parallel spins", "energy_meV_per_magnetic_atom": 0}]}, "structure": {"cell": {"a": 3.861, "c": 11.378}, "sites": [["Sr", "2g", 0, 0, 0.3451], ["Y", "1a", 0, 0, 0], ["Cr", "1d", 0.5, 0.5, 0.5], ["Cr", "2h", 0.5, 0.5, 0.161], ["O", "2e", 0, 0.5, 0.5], ["O", "2h", 0.5, 0.5, 0.3234], ["O", "4i", 0, 0.5, 0.124]], "relaxed_in": "r²SCAN+U (U = 1 eV on Cr)", "starting_structure": "a guess, made by putting other elements into a known structure and scaling its cell"}, "ground_state": {"method": "r²SCAN+U", "program": "dft", "energy_above_hull_meV_per_atom": 90}, "notes_on_the_results": {"notes": ["By their coarse meshes of k-points, the list's energies can be several meV off.", "The polarisation is averaged over about 0.1 eV, and is negative since it favours the minority spin.", "The magnetic order is undecided, since the lowest states are too close to rank with confidence. One of them has opposed spins and no net moment, and the values are for another. Spins are parallel out to 3.66 Å, and opposed in all of the Cr1–Cr2 pairs at 3.86 Å and in none of the Cr1–Cr1 pairs at 3.86 Å. The pairs that O bridges at over 140° are Cr–O–Cr at 3.86 Å (155 to 180°), 1/4 opposed.", "This is the lowest state found from 14 collinear starts. The list's distances and energies, per Cr, are from rougher runs with fewer k-points, on the structure relaxed from parallel spins. With the two compared states relaxed and with the full k-points, this state lies 44 meV per Cr below parallel spins. The list leaves out further states, from −34 up.", "The electrons with a U may settle in several states, and this is the lowest that a search found in this cell.", "The crystal comes out as a metal with its U, which suits insulators: a U favours moments, and an order of charges or orbitals that would open a gap can be missed."]}}